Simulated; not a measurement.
{"formula": "K3PdH3", "space_group": "P4_2/mnm", "property": "phonon spectrum", "method": {"name": "harmonic phonons by finite displacements in r²SCAN", "program": "Our DFT code for the forces and phonopy 4.13 for the interpolation, with our own scripts for the force constants and sums", "known_error": "In our tests of r²SCAN, 11 of 136 crystals with a measured structure had an imaginary mode, and in 7 crystals whose lowest mode was at 20i to 73i cm⁻¹, VASP's lay within 9 cm⁻¹ of it."}, "notes": ["The force constants are from frozen waves at 6 distinct wavevectors, on a superlattice that is at least 20 Å across.", "The LO–TO splitting is from Born charges and ε∞ found by perturbation theory in our DFT code with r²SCAN.", "The zone's boundary is listed only where a wave doubles the cell.", "The dispersion's lines are in the reciprocal axes of the conventional cell, and run from Γ up to the wave that doubles the primitive cell. A point with * is interpolated, which is least sure for the lowest branches, and can make a real mode imaginary. At ζ = 0 the longitudinal modes have their shift for that direction. Only the lowest and the highest modes are listed, and … stands for the rest.", "A negative frequency is an imaginary one.", "The remaining notes are on the crystal's structure and ground state.", "The gap in r²SCAN is typically 20 to 30% too narrow, by our tests."], "caution": "Some of these results are doubtful; see the notes after them.", "values": {"has_imaginary_modes": true, "most_imaginary_frequency_cm-1": -131, "most_imaginary_at": "Γ", "highest_frequency_cm-1": 1789, "optical_frequencies_at_gamma_cm-1": [-131, -131, -98, -98, -40, 26, 27, 28, 30, 38, 38, 42, 42, 44, 44, 45, 45, 48, 52, 52, 54, 54, 54, 54, 58, 58, 59, 63, 63, 64, 70, 70, 70, 70, 71, 73, 73, 75, 75, 77, 77, 77, 77, 77, 78, 81, 81, 82, 84, 85, 87, 88, 92, 92, 95, 95, 96, 101, 101, 101, 108, 108, 109, 111, 111, 111, 111, 112, 112, 112, 118, 118, 118, 119, 121, 121, 126, 128, 128, 129, 129, 129, 130, 130, 133, 133, 138, 138, 142, 143, 143, 144, 147, 155, 155, 155, 169, 262, 262, 282, 282, 374, 375, 462, 462, 468, 474, 477, 494, 599, 603, 605, 612, 623, 623, 631, 631, 641, 643, 644, 644, 647, 647, 652, 657, 690, 690, 693, 706, 714, 714, 718, 718, 729, 734, 735, 735, 741, 752, 753, 762, 762, 764, 766, 766, 796, 796, 796, 827, 1430, 1430, 1457, 1457, 1487, 1487, 1488, 1488, 1709, 1710, 1744, 1745, 1786, 1788, 1789, 1789], "frequencies_at_zone_boundary_cm-1": {"A": [-122, -122, -101, -101, 35, 35, 35, 35, 37, 37, 39, 39, 40, 40, 41, 41, 42, 42, 44, 44, 48, 48, 54, 54, 56, 56, 56, 56, 60, 60, 60, 60, 61, 61, 65, 65, 71, 71, 72, 72, 75, 75, 78, 78, 78, 78, 79, 79, 83, 83, 85, 85, 97, 97, 98, 98, 99, 99, 101, 101, 103, 103, 105, 105, 107, 107, 108, 108, 110, 110, 113, 113, 117, 117, 120, 120, 121, 121, 122, 122, 124, 124, 125, 125, 125, 125, 129, 129, 132, 132, 134, 134, 148, 148, 149, 149, 155, 155, 158, 158, 265, 265, 273, 273, 368, 368, 460, 460, 479, 479, 480, 480, 603, 603, 603, 603, 626, 626, 627, 627, 670, 670, 675, 675, 676, 676, 681, 681, 686, 686, 692, 692, 697, 697, 706, 706, 711, 711, 743, 743, 750, 750, 764, 764, 768, 768, 774, 774, 780, 780, 786, 786, 1446, 1446, 1459, 1459, 1490, 1490, 1506, 1506, 1708, 1708, 1744, 1744, 1785, 1785, 1785, 1785], "M": [-121, -121, -105, -105, 27, 27, 29, 29, 35, 35, 38, 38, 41, 41, 42, 42, 46, 46, 48, 48, 52, 52, 54, 54, 55, 55, 56, 56, 56, 56, 59, 59, 64, 64, 69, 69, 70, 70, 71, 71, 75, 75, 75, 75, 76, 76, 80, 80, 80, 80, 84, 84, 85, 85, 88, 88, 99, 99, 100, 100, 101, 101, 106, 106, 113, 113, 114, 114, 116, 116, 117, 117, 117, 117, 118, 118, 121, 121, 121, 121, 124, 124, 124, 124, 128, 128, 129, 129, 132, 132, 134, 134, 148, 148, 150, 150, 151, 151, 164, 164, 261, 261, 276, 276, 368, 368, 461, 461, 475, 475, 485, 485, 602, 602, 604, 604, 624, 624, 630, 630, 669, 669, 677, 677, 677, 677, 678, 678, 681, 681, 691, 691, 701, 701, 714, 714, 725, 725, 733, 733, 734, 734, 744, 744, 764, 764, 770, 770, 797, 797, 806, 806, 1430, 1430, 1459, 1459, 1490, 1490, 1507, 1507, 1710, 1710, 1745, 1745, 1785, 1785, 1787, 1787], "R": [-118, -118, -109, -109, 28, 28, 33, 33, 35, 35, 41, 41, 42, 42, 42, 42, 44, 44, 47, 47, 48, 48, 54, 54, 55, 55, 55, 55, 61, 61, 61, 61, 65, 65, 66, 66, 71, 71, 71, 71, 73, 73, 76, 76, 79, 79, 82, 82, 83, 83, 85, 85, 85, 85, 89, 89, 90, 90, 94, 94, 98, 98, 106, 106, 109, 109, 112, 112, 115, 115, 116, 116, 118, 118, 122, 122, 122, 122, 126, 126, 126, 126, 127, 127, 129, 129, 130, 130, 132, 132, 134, 134, 147, 147, 151, 151, 153, 153, 157, 157, 267, 267, 275, 275, 371, 371, 462, 462, 478, 478, 478, 478, 604, 604, 605, 605, 626, 626, 628, 628, 645, 645, 647, 647, 674, 674, 680, 680, 689, 689, 698, 698, 700, 700, 720, 720, 726, 726, 745, 745, 755, 755, 757, 757, 767, 767, 777, 777, 784, 784, 788, 788, 1447, 1447, 1459, 1459, 1487, 1487, 1499, 1499, 1708, 1708, 1744, 1744, 1786, 1786, 1787, 1787], "X": [-117, -117, -113, -113, 16, 16, 24, 24, 30, 30, 39, 39, 43, 43, 44, 44, 47, 47, 50, 50, 50, 50, 54, 54, 55, 55, 56, 56, 59, 59, 59, 59, 60, 60, 64, 64, 66, 66, 70, 70, 76, 76, 77, 77, 79, 79, 79, 79, 83, 83, 83, 83, 86, 86, 91, 91, 95, 95, 98, 98, 101, 101, 105, 105, 109, 109, 111, 111, 112, 112, 116, 116, 118, 118, 121, 121, 122, 122, 123, 123, 124, 124, 127, 127, 128, 128, 132, 132, 135, 135, 137, 137, 144, 144, 152, 152, 154, 154, 161, 161, 265, 265, 276, 276, 372, 372, 461, 461, 475, 475, 481, 481, 604, 604, 604, 604, 626, 626, 629, 629, 645, 645, 646, 646, 677, 677, 678, 678, 687, 687, 698, 698, 708, 708, 731, 731, 733, 733, 735, 735, 736, 736, 746, 746, 764, 764, 770, 770, 796, 796, 809, 809, 1430, 1430, 1460, 1460, 1488, 1488, 1502, 1502, 1710, 1710, 1745, 1745, 1786, 1786, 1788, 1788], "Z": [-116, -116, -115, -115, 19, 19, 28, 28, 28, 28, 28, 28, 35, 35, 44, 44, 45, 45, 46, 46, 46, 46, 47, 47, 59, 59, 62, 62, 63, 63, 65, 65, 66, 66, 70, 70, 72, 72, 73, 73, 73, 73, 74, 74, 77, 77, 78, 78, 79, 79, 87, 87, 88, 88, 88, 88, 89, 89, 92, 92, 104, 104, 107, 107, 108, 108, 110, 110, 114, 114, 117, 117, 119, 119, 120, 120, 121, 121, 122, 122, 126, 126, 126, 126, 134, 134, 135, 135, 137, 137, 137, 137, 142, 142, 148, 148, 148, 148, 161, 161, 268, 268, 276, 276, 374, 374, 462, 462, 471, 471, 484, 484, 602, 602, 612, 612, 626, 626, 627, 627, 642, 642, 645, 645, 646, 646, 654, 654, 691, 691, 713, 713, 718, 718, 721, 721, 724, 724, 754, 754, 755, 755, 756, 756, 768, 768, 775, 775, 778, 778, 806, 806, 1449, 1449, 1457, 1457, 1487, 1487, 1488, 1488, 1708, 1708, 1744, 1744, 1786, 1786, 1789, 1789]}, "dispersion_cm-1": {"(ζ, 0, 0)": {"ζ = 0": [-131, -131, -98, -98, -40, 0, 0, 0, 26, 27, 27, 30, 38, 38, 42, 42, 44, 44, 45, 46, 48, "…", 1744, 1745, 1785, 1787, 1789, 1789], "ζ = 1/4*": [-127, -125, -105, -102, -26, 12, 14, 26, 27, 29, 31, 31, 39, 40, 42, "…", 1745, 1786, 1787, 1788, 1789], "ζ = 1/2": [-117, -117, -113, -113, 16, 16, 24, 24, 30, 30, 39, 39, 43, 43, 44, 44, 47, 47, 50, 50, 50, 50, 54, 54, 55, 55, 56, 56, 59, 59, "…", 1502, 1502, 1710, 1710, 1745, 1745, 1786, 1786, 1788, 1788]}, "(ζ, ζ, 0)": {"ζ = 0": [-131, -131, -98, -98, -40, 0, 0, 0, 26, 27, 27, 30, 38, 38, 42, 42, 44, 44, 45, 46, 48, "…", 1744, 1745, 1785, 1787, 1789, 1789], "ζ = 1/4*": [-126, -118, -111, -102, 11, 19, 22, 27, 30, 30, 33, 34, 39, 42, 43, "…", 1745, 1745, 1785, 1787, 1787, 1788], "ζ = 1/2": [-121, -121, -105, -105, 27, 27, 29, 29, 35, 35, 39, 39, 41, 41, 42, 42, 46, 46, 48, 48, 52, 52, 54, 54, 55, 55, 56, 56, 56, 56, 59, 59, "…", 1507, 1507, 1710, 1710, 1745, 1745, 1785, 1785, 1787, 1787]}, "(0, 0, ζ)": {"ζ = 0": [-131, -131, -98, -98, -40, 0, 0, 0, 26, 27, 29, 30, 38, 38, 42, 42, 44, 45, 45, 48, 52, 52, 54, "…", 1744, 1745, 1785, 1787, 1789, 1789], "ζ = 1/4*": [-126, -126, -104, -104, -32, 16, 16, 26, 27, 30, 31, 32, 36, 36, 43, 43, 45, 45, 47, 47, 48, "…", 1744, 1745, 1786, 1787, 1789, 1789], "ζ = 1/2": [-116, -116, -115, -115, 19, 19, 28, 28, 28, 28, 28, 28, 35, 35, 44, 44, 45, 45, 46, 46, 46, 46, 47, 47, 59, 59, 62, 62, 63, 63, 65, 65, 66, 66, "…", 1488, 1488, 1708, 1708, 1744, 1744, 1786, 1786, 1789, 1789]}}, "density_of_states": {"bin_width_cm-1": 100, "percent_of_modes": [33, 24, 2, 1, 4, 0, 11, 12, 1, 0, 0, 0, 0, 0, 4, 1, 0, 5], "percent_imaginary": 2.5}, "mean_frequency_cm-1": null, "zero_point_energy_meV_per_atom": null, "vibrational_entropy_J_per_K_mol_atoms": null, "isochoric_heat_capacity_J_per_K_mol_atoms": null}, "structure": {"cell": {"a": 10.744, "c": 10.26}, "sites": [["K", "4f", 0.2063, 0.2063, 0], ["K", "4g", 0.2045, 0.7955, 0], ["K", "16k", -0.0042, 0.2502, 0.2899], ["Pd", "2a", 0, 0, 0], ["Pd", "2b", 0, 0, 0.5], ["Pd", "4c", 0, 0.5, 0], ["H", "4e", 0, 0, 0.1636], ["H", "4f", 0.3897, 0.3897, 0], ["H", "8i", -0.0005, 0.3451, 0], ["H", "8j", 0.245, 0.245, 0.2553]], "relaxed_in": "r²SCAN", "starting_structure": "a measured one, of the deuterated compound, from the Crystallography Open Database"}, "ground_state": {"method": "r²SCAN", "program": "our DFT code", "energy_above_hull_meV_per_atom": 12, "magnetic_order": "none"}, "notes_on_the_results": {"notes": ["There are imaginary modes at 6 of the 6 wavevectors that were calculated. The lowest calculated mode is 131i cm⁻¹ at Γ. It has 93% of its kinetic energy on H, and moves the atoms mostly along c. H moves furthest. So the crystal would distort at 0 K, unless zero-point motion prevents it. Heat can make such a structure stable, which harmonic phonons can't show.", "The optical frequencies at Γ are without the shift of the longitudinal modes, which takes none above the highest.", "The sums over the modes don't count as values, since they need every mode to be real. With every imaginary mode, which is 2.5% of all, taken as a real one of the same size, the sums over the zone give a mean frequency of 402 cm⁻¹, a zero-point energy of 74.7 meV per atom, and at 298 K an entropy of 30.8 and a heat capacity of 18.5 J/(K·mol of atoms). The lowest gap in the spectrum runs from 169 to 261 cm⁻¹."]}, "run_times": {"this_property": ["Our DFT code, r²SCAN single point, 116 runs: from 18 s (56 atoms, 32 k-points) to 5.0 min (112 atoms, 16 k-points) on 16 vCPUs, summing to 3.8 h.", "Our DFT code, r²SCAN DFPT permittivity and Born charges with their ground state (56 atoms, 3×3×3 k-mesh, further k-points of its own for the field's response): 1.8 min on 16 vCPUs (Intel Xeon).", "phonopy, phonon spectrum and thermal properties from given force constants (56 atoms): 23 s on 4 vCPUs (Intel Xeon).", "phonopy, phonon density of states from given force constants (56 atoms): 3 s on 4 vCPUs (Intel Xeon).", "phonopy, phonon dispersion from given force constants (56 atoms): 4 s on 4 vCPUs (Intel Xeon).", "Together these used 61 vCPU-hours."]}}